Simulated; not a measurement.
{"film": "amorphous In–Ga–Zn oxide (In:Ga:Zn = 5:1:6)", "defect": "an oxygen vacancy", "method": "Plane-wave PAW DFT in VASP 6.6.1, with the potentials In_d, Ga_d_GW, Zn, O and H, at 450 eV, in a periodic amorphous cell of about 72 metal atoms, made self-consistent at the one k-point (¼, ¼, ¼). Each run begins with a rough one in PBEsol, which in a charged cell gives a BRMIX warning, as it starts from neutral atoms. Every run is a single point at a structure that r²SCAN relaxed in our DFT code, in a cell that a learned potential had quenched. A defect's structure is a minimum from a search about one site. It needn't be the lowest there, nor its charge the stable one. The cell has one defect for about 100 O, and a uniform background cancels any charge. Its O are matched to the perfect film's by the least movement, which also names any vacant site, and a distance from the defect is from the nearest of that site and its H. The O K edge is the absorption of X-rays by one O's 1s electron, in the dipole approximation, as the mean of three polarisations. The cell is made self-consistent, without spin, with a whole 1s electron or half of one taken from that O and from the cell, in the meta-GGA r²SCAN or LAK. With that density held, the empty levels are found at four special k-points. A line's energy is its level, plus the cost in total energy of the whole hole in the same functional, plus one constant for each method, which puts crystalline ZnO's highest peak at 537.6 eV, the median of seven published spectra, which span 1.1 eV. Lines are Gaussians, 1 eV wide at half height, and there are no vibrations or excitations of a second electron. Everything is for 528 to 548 eV. The edge is where the cross-section first reaches 0.25 Mb, the mean energy is weighted by it, and a peak is a maximum that stands out by 3% of the highest. An initial-state shift is the depth of r²SCAN's 1s level with no hole, less the mean in the perfect cell. For that, the levels of the half of the atoms that lie furthest from the defect are aligned with the perfect cell's. The O is the hydroxyl's, or at a vacancy the one within 4 Å whose level the vacancy changes most, up or down. It's compared with the O at the same site of the perfect film. A film's spectrum would be the mean over all its O. The initial-state shifts aren't corrected for the charged defect's periodic images or background. In, Ga and Zn count as bonded to O within 2.65, 2.35 and 2.5 Å, and to H within 2.45, 2.2 and 2.25, and H to O within 1.3. Sites with no such form, which can be most of them, give no value. Two sites that lead to one form count once, and a quantity is over those that have it in all its methods.", "film's_making": "The film is modelled by 7 cubic, periodic and stoichiometric cells of 162 atoms, with no surface and no hydrogen of their own. A learned potential cooled each from a melt, at 10 K/ps from 1,900 to 700 K, at no pressure. 1 more of this film's cells was dropped for beginning to crystallise. r²SCAN relaxed the cells to zero pressure, though a cube keeps a shear stress of about 1 GPa, and aged them: it put a vacancy (neutral, and +2) or a proton at each O, or a hydride beside each metal atom, relaxed, undid that and relaxed again, and kept any form that was over 0.04 eV lower with no O–O or metal–metal bond. A wider search can still find lower ones. A sputtered or ALD film isn't made so, and its structure may differ.", "known_errors": "At three sites in r²SCAN with a whole hole, a 3×3×3 mesh in place of the four k-points changed the cross-section by 1% on average, and moved the edge and peaks by at most 0.1 eV, though a faint peak can come or go. No larger cell was tried, and no second code has repeated a spectrum.", "lab_check": "Six measured peaks of crystalline β-Ga₂O₃, In₂O₃ and Mg(OH)₂ were compared with our nearest ones. On the scale that we had fixed beforehand, from the highest peaks of ZnO and MgO, r²SCAN's with a whole hole were 1.0 eV off on average, or 30% of the peaks' spacing, which misses our bar of 15%. That matched different peaks of MgO, so after seeing the spectra we set the scale here on ZnO alone. On it the miss is 0.5 eV (15%) with a whole hole in either functional, which is no fresh test. Half a hole does as well on the oxides, but gives no separate first peak in the hydroxide. The heights weren't checked, and we found no measured spectrum of a film like these or of a defect.", "summary_of": "O K edges", "density_g/cm³": 6.14, "cells": 7, "the change from the perfect film in the edge of the most changed O within 4 Å at charge +2, in eV": {"values": 28, "how_many_of_those_are_of_a_form_that": {"leaves a lasting rearrangement of the film": 9, "relaxes to another structure in HSE06": 1, "lies over another that a wider search found at its site": 2}, "mean": {"r²SCAN, whole hole": -0.33, "r²SCAN, half a hole": -0.38, "LAK, whole hole": -0.36}, "standard_deviation": {"r²SCAN, whole hole": 0.36, "r²SCAN, half a hole": 0.38, "LAK, whole hole": 0.39}, "least": {"r²SCAN, half a hole": -1.14}, "most": {"r²SCAN, whole hole": 0.29, "r²SCAN, half a hole": 0.35, "LAK, whole hole": 0.32}, "mean_by_the_atom's_neighbours,_or_for_a_hydroxyl's_H_by_its_O's": {"In2Zn (3 values)": {"r²SCAN, whole hole": -0.49, "r²SCAN, half a hole": -0.49, "LAK, whole hole": -0.54}, "In4 (3 values)": {"r²SCAN, whole hole": -0.66, "r²SCAN, half a hole": -0.79, "LAK, whole hole": -0.7}, "InGaZn2 (5 values)": {"r²SCAN, whole hole": -0.49, "r²SCAN, half a hole": -0.53, "LAK, whole hole": -0.57}, "InZn3 (5 values)": {"r²SCAN, whole hole": -0.21, "r²SCAN, half a hole": -0.21, "LAK, whole hole": -0.25}}}, "the change from the perfect film in the edge of the most changed O within 4 Å at charge 0, in eV": {"values": 26, "how_many_of_those_are_of_a_form_that": {"is shallow in r²SCAN, and may ionise in a larger cell": 4, "leaves a lasting rearrangement of the film": 4}, "mean": {"r²SCAN, whole hole": -0.16, "r²SCAN, half a hole": -0.24, "LAK, whole hole": -0.17}, "standard_deviation": {"r²SCAN, whole hole": 0.29, "r²SCAN, half a hole": 0.32, "LAK, whole hole": 0.3}, "least": {"r²SCAN, whole hole": -0.5, "LAK, whole hole": -0.5}, "most": {"r²SCAN, whole hole": 0.51, "r²SCAN, half a hole": 0.53, "LAK, whole hole": 0.59}, "mean_by_the_atom's_neighbours,_or_for_a_hydroxyl's_H_by_its_O's": {"GaZn3 (3 values)": {"r²SCAN, whole hole": -0.24, "r²SCAN, half a hole": -0.42, "LAK, whole hole": -0.25}, "In2GaZn (3 values)": {"r²SCAN, whole hole": -0.3, "r²SCAN, half a hole": -0.34, "LAK, whole hole": -0.33}, "InZn3 (5 values)": {"r²SCAN, whole hole": -0.06, "r²SCAN, half a hole": -0.16, "LAK, whole hole": -0.08}}}, "the change from the perfect film in the mean energy of the most changed O within 4 Å at charge +2, in eV": {"values": 28, "how_many_of_those_are_of_a_form_that": {"leaves a lasting rearrangement of the film": 9, "relaxes to another structure in HSE06": 1, "lies over another that a wider search found at its site": 2}, "mean": {"r²SCAN, whole hole": -0.1, "r²SCAN, half a hole": -0.17, "LAK, whole hole": -0.12}, "standard_deviation": {"r²SCAN, whole hole": 0.25, "r²SCAN, half a hole": 0.26, "LAK, whole hole": 0.25}, "least": {"r²SCAN, whole hole": -0.62, "r²SCAN, half a hole": -0.69, "LAK, whole hole": -0.66}, "most": {"r²SCAN, whole hole": 0.37, "r²SCAN, half a hole": 0.28, "LAK, whole hole": 0.37}, "mean_by_the_atom's_neighbours,_or_for_a_hydroxyl's_H_by_its_O's": {"In2Zn (3 values)": {"r²SCAN, whole hole": -0.17, "r²SCAN, half a hole": -0.27, "LAK, whole hole": -0.18}, "In4 (3 values)": {"r²SCAN, whole hole": -0.04, "r²SCAN, half a hole": -0.15, "LAK, whole hole": -0.06}, "InGaZn2 (5 values)": {"r²SCAN, whole hole": -0.09, "r²SCAN, half a hole": -0.16, "LAK, whole hole": -0.11}, "InZn3 (5 values)": {"r²SCAN, whole hole": -0.16, "r²SCAN, half a hole": -0.19, "LAK, whole hole": -0.17}}}, "the change from the perfect film in the mean energy of the most changed O within 4 Å at charge 0, in eV": {"values": 26, "how_many_of_those_are_of_a_form_that": {"is shallow in r²SCAN, and may ionise in a larger cell": 4, "leaves a lasting rearrangement of the film": 4}, "mean": {"r²SCAN, whole hole": -0.01, "r²SCAN, half a hole": -0.09, "LAK, whole hole": -0.01}, "standard_deviation": {"r²SCAN, whole hole": 0.21, "r²SCAN, half a hole": 0.24, "LAK, whole hole": 0.21}, "least": {"r²SCAN, half a hole": -0.6}, "most": {"r²SCAN, whole hole": 0.32, "r²SCAN, half a hole": 0.35, "LAK, whole hole": 0.34}, "mean_by_the_atom's_neighbours,_or_for_a_hydroxyl's_H_by_its_O's": {"GaZn3 (3 values)": {"r²SCAN, whole hole": 0.11, "r²SCAN, half a hole": 0.0, "LAK, whole hole": 0.1}, "In2GaZn (3 values)": {"r²SCAN, whole hole": -0.19, "r²SCAN, half a hole": -0.34, "LAK, whole hole": -0.2}, "InZn3 (5 values)": {"r²SCAN, whole hole": -0.01, "r²SCAN, half a hole": -0.11, "LAK, whole hole": -0.01}}}, "the edge of the most changed O within 4 Å at charge +2, in eV": {"values": 28, "how_many_of_those_are_of_a_form_that": {"leaves a lasting rearrangement of the film": 9, "relaxes to another structure in HSE06": 1, "lies over another that a wider search found at its site": 2}, "mean": {"r²SCAN, whole hole": 531.45, "r²SCAN, half a hole": 531.26, "LAK, whole hole": 531.35}, "standard_deviation": {"r²SCAN, whole hole": 0.49, "r²SCAN, half a hole": 0.52, "LAK, whole hole": 0.5}, "least": {"r²SCAN, whole hole": 530.46, "r²SCAN, half a hole": 530.13}, "most": {"r²SCAN, whole hole": 532.27, "r²SCAN, half a hole": 532.18, "LAK, whole hole": 532.18}, "mean_by_the_atom's_neighbours,_or_for_a_hydroxyl's_H_by_its_O's": {"In2Zn (3 values)": {"r²SCAN, whole hole": 531.07, "r²SCAN, half a hole": 530.94, "LAK, whole hole": 530.93}, "In4 (3 values)": {"r²SCAN, whole hole": 530.95, "r²SCAN, half a hole": 530.67, "LAK, whole hole": 530.88}, "InGaZn2 (5 values)": {"r²SCAN, whole hole": 531.72, "r²SCAN, half a hole": 531.57, "LAK, whole hole": 531.6}, "InZn3 (5 values)": {"r²SCAN, whole hole": 531.62, "r²SCAN, half a hole": 531.42, "LAK, whole hole": 531.47}}}, "the edge of the most changed O within 4 Å at charge 0, in eV": {"values": 26, "how_many_of_those_are_of_a_form_that": {"is shallow in r²SCAN, and may ionise in a larger cell": 4, "leaves a lasting rearrangement of the film": 4}, "mean": {"r²SCAN, whole hole": 531.66, "r²SCAN, half a hole": 531.44, "LAK, whole hole": 531.59}, "standard_deviation": {"r²SCAN, whole hole": 0.51, "r²SCAN, half a hole": 0.55, "LAK, whole hole": 0.52}, "mean_by_the_atom's_neighbours,_or_for_a_hydroxyl's_H_by_its_O's": {"GaZn3 (3 values)": {"r²SCAN, whole hole": 532.37, "r²SCAN, half a hole": 532.18, "LAK, whole hole": 532.3}, "In2GaZn (3 values)": {"r²SCAN, whole hole": 531.55, "r²SCAN, half a hole": 531.36, "LAK, whole hole": 531.45}, "InZn3 (5 values)": {"r²SCAN, whole hole": 531.69, "r²SCAN, half a hole": 531.43, "LAK, whole hole": 531.61}}}, "the mean energy of the most changed O within 4 Å at charge +2, in eV": {"values": 28, "how_many_of_those_are_of_a_form_that": {"leaves a lasting rearrangement of the film": 9, "relaxes to another structure in HSE06": 1, "lies over another that a wider search found at its site": 2}, "mean": {"r²SCAN, whole hole": 538.36, "r²SCAN, half a hole": 538.48, "LAK, whole hole": 538.31}, "standard_deviation": {"r²SCAN, whole hole": 0.26, "r²SCAN, half a hole": 0.31, "LAK, whole hole": 0.25}, "most": {"r²SCAN, whole hole": 538.98, "r²SCAN, half a hole": 539.19, "LAK, whole hole": 538.93}, "mean_by_the_atom's_neighbours,_or_for_a_hydroxyl's_H_by_its_O's": {"In2Zn (3 values)": {"r²SCAN, whole hole": 538.41, "r²SCAN, half a hole": 538.46, "LAK, whole hole": 538.34}, "In4 (3 values)": {"r²SCAN, whole hole": 537.99, "r²SCAN, half a hole": 538.01, "LAK, whole hole": 537.96}, "InGaZn2 (5 values)": {"r²SCAN, whole hole": 538.46, "r²SCAN, half a hole": 538.67, "LAK, whole hole": 538.42}, "InZn3 (5 values)": {"r²SCAN, whole hole": 538.52, "r²SCAN, half a hole": 538.67, "LAK, whole hole": 538.45}}}, "the mean energy of the most changed O within 4 Å at charge 0, in eV": {"values": 26, "how_many_of_those_are_of_a_form_that": {"is shallow in r²SCAN, and may ionise in a larger cell": 4, "leaves a lasting rearrangement of the film": 4}, "mean": {"r²SCAN, whole hole": 538.38, "r²SCAN, half a hole": 538.47, "LAK, whole hole": 538.34}, "standard_deviation": {"r²SCAN, whole hole": 0.23, "r²SCAN, half a hole": 0.29, "LAK, whole hole": 0.23}, "least": {"r²SCAN, whole hole": 537.83}, "most": {"r²SCAN, whole hole": 538.81, "r²SCAN, half a hole": 538.96, "LAK, whole hole": 538.76}, "mean_by_the_atom's_neighbours,_or_for_a_hydroxyl's_H_by_its_O's": {"GaZn3 (3 values)": {"r²SCAN, whole hole": 538.55, "r²SCAN, half a hole": 538.79, "LAK, whole hole": 538.5}, "In2GaZn (3 values)": {"r²SCAN, whole hole": 538.37, "r²SCAN, half a hole": 538.41, "LAK, whole hole": 538.35}, "InZn3 (5 values)": {"r²SCAN, whole hole": 538.42, "r²SCAN, half a hole": 538.47, "LAK, whole hole": 538.37}}}}